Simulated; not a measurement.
{"formula": "Pd", "space_group": "Fm-3m", "property": "dilute substitutional solute", "of": {"solute": "In"}, "method": {"name": "r²SCAN supercell, relaxed in a fixed cell and corrected for its strain", "program": "dft", "known_error": "In pure non-magnetic metals, plain r²SCAN missed 22 measured heats of solution by 0.13 eV on average and up to 0.5, 32 changes of volume by 0.6 Å³ and up to 3.8, with transition metals' the worst, and 18 bindings with a vacancy by 0.07 eV and up to 0.2, and all three heats at saturation were 0.3 to 0.7 eV too high; no magnet was checked in this functional."}, "notes": ["One atom of In took the place of one of Pd in a ferromagnetic supercell of 48 atoms that repeats every 9.6 Å, and the atoms were relaxed in the fixed cell.", "No site between the atoms was calculated. Each relaxation kept its starting symmetry, so a lower form with less would have been missed. Zero-point motion and the entropy of vibrations are left out."], "caution": "The crystal's structure or ground state is in some doubt; see the notes after the results.", "structure": {"cell": {"a": 3.912}, "sites": [["Pd", "4a", 0, 0, 0]], "relaxed_in": "r²SCAN", "starting_structure": "a measured one from the Crystallography Open Database"}, "values": {"replaces": "Pd", "heat_of_solution_from_its_element_eV": -1.99, "heat_of_solution_at_saturation_eV": 0.09, "change_of_volume_Å3_per_solute_atom": 3.5}, "ground_state": {"method": "r²SCAN", "program": "dft", "energy_above_hull_meV_per_atom": 0, "magnetic_order": "ferromagnetic"}, "notes_on_the_results": {"notes": ["Its heat of solution is −1.99 eV, counted from tetragonal In (space group I4/mmm), so dissolving it gives off heat. At saturation the heat is 0.09 eV, with a chemical potential, counted from the element at 0 K, of −2.08 eV for In, in equilibrium with solid Pd₈In from Alexandria. The higher that is, the less dissolves.", "Relaxing moves the nearest atoms: 12 Pd by 0.01 Å outwards on average. By the cell's stress and the host's bulk modulus, each atom of In would swell the crystal by 3.5 Å³, or 24% of a mean atom's volume. The In has next to no moment. It changes the crystal's net moment by −2.83 μB.", "The remaining notes are on the crystal's structure and ground state.", "Learned potentials relaxed some other structures of this formula and put them higher, and DFT didn't calculate them, so one may still be lower.", "DFT often gives a metal weak moments that the real one lacks, so this one's may not be real."]}, "run_times": {"this_property": ["Choice of a supercell: 4 s on 16 vCPUs (AMD EPYC).", "r²SCAN single point, 3 runs (1 atom, 10,368 k-points, spin-polarised): 42 to 52 s each on 4 vCPUs (AMD EPYC), summing to 2.3 min.", "r²SCAN single point (48 atoms, 6×6×6 k-mesh, spin-polarised): 6.3 min on 16 vCPUs (AMD EPYC).", "r²SCAN relaxation in a fixed cell, 2 runs (48 atoms, 3×3×3 k-mesh, spin-polarised): 72 s (3 steps) and 91 s (4 steps) on 16 vCPUs (AMD EPYC).", "Together these used 2.6 vCPU-hours.", "Its runs, timed or not, include those on the perfect crystal, but not any shared ones behind its elements' energies and its competing phases."]}}